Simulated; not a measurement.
{"formula": "Y2Ni3IrSi4", "space_group": "P-4m2", "property": "electric field gradients and quadrupole couplings", "method": {"name": "r²SCAN", "program": "our DFT code", "known_error": "These runs use's own PAW data, which differ from the ground state's."}, "notes": ["The gradients are for atoms at rest. Vzz is the tensor's principal value of largest size. A coupling is the size of eQVzz/h, for the isotope's tabulated quadrupole moment Q (Stone, IAEA, INDC(NDS)-0833, 2021). A site's number counts its element's sites in the structure's order.", "Spin–orbit coupling is left out, which can move the gradients at and beside Ir. In our tests it moved some heavy elements' by next to nothing, and Bi's in Bi₂Se₃ by over half."], "caution": "Some of these results are doubtful; see the notes after them.", "structure": {"cell": {"a": 3.931, "c": 9.707}, "sites": [["Y", "2g", 0, 0.5, 0.259], ["Ni", "1a", 0, 0, 0], ["Ni", "2g", 0, 0.5, 0.6237], ["Ir", "1b", 0.5, 0.5, 0], ["Si", "1c", 0.5, 0.5, 0.5], ["Si", "1d", 0, 0, 0.5], ["Si", "2g", 0, 0.5, 0.8611]], "relaxed_in": "r²SCAN", "starting_structure": "a calculated one from the Alexandria database"}, "values": {"sites": {"Y": {"Vzz_1e21_V_per_m2": 2.25, "asymmetry": 0.35}, "Ni1": {"Vzz_1e21_V_per_m2": -2.71, "asymmetry": 0.0, "isotope": "61Ni", "quadrupole_coupling_size_MHz": 10.6, "highest_NQR_line_MHz": 5.31}, "Ni2": {"Vzz_1e21_V_per_m2": -0.43, "asymmetry": 0.14, "isotope": "61Ni", "quadrupole_coupling_size_MHz": 1.69, "highest_NQR_line_MHz": 0.846}, "Ir": {"Vzz_1e21_V_per_m2": -11.3, "asymmetry": 0.0, "Vzz_axis": "along c", "isotope": "191Ir", "quadrupole_coupling_size_MHz": 223, "highest_NQR_line_MHz": 112}, "Si1": {"Vzz_1e21_V_per_m2": -3.42, "asymmetry": 0.0}, "Si2": {"Vzz_1e21_V_per_m2": -3.29, "asymmetry": 0.0}, "Si3": {"Vzz_1e21_V_per_m2": 1.69, "asymmetry": 0.41}}}, "ground_state": {"method": "r²SCAN", "program": "our DFT code", "energy_above_hull_meV_per_atom": 0, "magnetic_order": "none"}, "notes_on_the_results": {"notes": ["By Löwdin's projections in our DFT code, Ir's d orbitals hold 8.10 electrons, and dxy + dx²−y² − (dxz + dyz)/2 − dz² is −0.06, with z along the axis of Vzz. These counts move charge from anions to cations, so they compare only between sites with like neighbours, and to about 0.03 electron. A positive imbalance makes Vzz more positive, but uneven p orbitals, which aren't counted, often outweigh it.", "The gradient at Ir is less sure than the known error says.", "The gradient at Ni1 and Ni2 is less sure than the known error says. In our repeats of gradients over 0.3 × 10²¹ V/m² that passed our other checks, our DFT code's and VASP's sizes differed by over a quarter at 17 of 48 sites of Ni, against 4% of the sites of most other elements.", "At Y, Ni1, Ni2, Si1, Si2 and Si3, a coarser mesh of k-points may change the gradient by up to a quarter, or by 0.04 × 10²¹ V/m² where it is small."]}, "run_times": {"this_property": ["Our DFT code, r²SCAN single point with electric field gradients (10 atoms, 2,700 k-points): 89 s on 4 vCPUs (Intel Xeon).", "Our DFT code, r²SCAN single point with electric field gradients on a coarser k-mesh as a check (10 atoms, 1,280 k-points): 75 s on 4 vCPUs (Intel Xeon).", "Our DFT code, r²SCAN single point (10 atoms, 588 k-points): 37 s on 4 vCPUs (AMD EPYC).", "Together these used 13 vCPU-minutes."]}}